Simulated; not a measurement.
{"formula": "Na2(H2SeO3)(SeO4)·H2O", "space_group": "Cmc2_1", "property": "electronic permittivity and Born charges", "method": {"name": "HSE06 perturbation theory, with the ions held, on the structure from r²SCAN", "program": "dft", "known_error": "In our tests of HSE06 on 19 crystals without moments, the electronic permittivity was typically 2% from the measured one, and at worst 35% too low, but no tested crystal was molecular or hydrogen-bonded."}, "notes": ["The indices and the reflectance, at normal incidence, hold well below the gap and above the vibrations, and the polarisability is by Clausius and Mossotti's relation. A single permittivity is a mean over directions, and the single index and the reflectance follow from the mean electronic permittivity. The principal indices are listed lowest first, and the birefringence is their spread.", "Tensors have x along a and y in the plane of a and b, and a Born tensor is that of the atom at its site's listed position, with a row for each direction of the field. An element's sites are numbered in the structure's order.", "The remaining notes are on the crystal's structure and ground state.", "The gap in r²SCAN is typically 20 to 30% too narrow, by our tests."], "caution": "Some of these results are doubtful; see the notes after them.", "structure": {"cell": {"a": 6.867, "b": 11.119, "c": 9.559}, "sites": [["Na", "8b", 0.2377, 0.1709, 0], ["H", "4a", 0, 0.1733, 0.244], ["H", "4a", 0, 0.3087, 0.2227], ["H", "8b", 0.231, 0.4173, 0.9798], ["Se", "4a", 0, 0.093, 0.6762], ["Se", "4a", 0, 0.4401, 0.8051], ["O", "4a", 0, 0.0988, 0.8466], ["O", "4a", 0, 0.2282, 0.6067], ["O", "4a", 0, 0.2332, 0.1709], ["O", "4a", 0, 0.4243, 0.3763], ["O", "8b", 0.1966, 0.0198, 0.6215], ["O", "8b", 0.1943, 0.3692, 0.8941]], "relaxed_in": "r²SCAN", "starting_structure": "a calculated one from the Materials Project"}, "values": {"electronic_permittivity": 2.49, "refractive_index": 1.58, "principal_refractive_indices": [1.56, 1.574, 1.601], "birefringence": 0.04, "reflectance_below_the_gap": 0.05, "electronic_polarisability_Å3_per_formula_unit": 14.5, "electronic_permittivity_tensor": [[2.56, 0, 0], [0, 2.48, 0], [0, 0, 2.43]], "born_charges_e": [{"site": "Na", "mean": 1.16, "tensor": [[1.05, -0.01, 0.03], [-0.01, 1.27, 0.05], [0.13, 0.03, 1.18]]}, {"site": "H1", "mean": 0.44, "tensor": [[0.53, 0, 0], [0, 0.5, 0], [0, 0.02, 0.3]]}, {"site": "H2", "mean": 0.56, "tensor": [[0.43, 0, 0], [0, 0.77, 0.33], [0, 0.25, 0.47]]}, {"site": "H3", "mean": 0.72, "tensor": [[0.57, 0.54, 0.82], [0.13, 0.24, 0.07], [0.41, 0.49, 1.36]]}, {"site": "Se1", "mean": 3.24, "tensor": [[3.7, 0, 0], [0, 3.16, 0.08], [0, 0.26, 2.87]]}, {"site": "Se2", "mean": 2.74, "tensor": [[3.36, 0, 0], [0, 2.74, -0.21], [0, -0.44, 2.1]]}, {"site": "O1", "mean": -1.29, "tensor": [[-1.06, 0, 0], [0, -0.97, -0.06], [0, -0.16, -1.82]]}, {"site": "O2", "mean": -1.41, "tensor": [[-1.12, 0, 0], [0, -1.96, 0.22], [0, 0.17, -1.14]]}, {"site": "O3", "mean": -0.93, "tensor": [[-0.92, 0, 0], [0, -1.13, -0.14], [0, -0.14, -0.75]]}, {"site": "O4", "mean": -1.33, "tensor": [[-0.99, 0, 0], [0, -1.96, 0.45], [0, -0.14, -1.05]]}, {"site": "O5", "mean": -1.56, "tensor": [[-1.98, 0.34, 0.52], [0.41, -1.19, -0.08], [0.29, 0.05, -1.5]]}, {"site": "O6", "mean": -1.34, "tensor": [[-1.6, 0.09, -1.09], [0.33, -0.9, 0.35], [-0.46, -0.11, -1.52]]}]}, "ground_state": {"method": "r²SCAN", "program": "dft", "energy_above_hull_meV_per_atom": 0, "magnetic_order": "none"}, "notes_on_the_results": {"notes": ["The structure's stability wasn't tested in HSE06. In r²SCAN a vibration at Γ is imaginary, at 81i cm⁻¹."]}, "run_times": {"this_property": ["HSE06 single point (32 atoms, 8 k-points): 13 s on 16 vCPUs (AMD EPYC).", "HSE06 DFPT permittivity and Born charges with their ground state (32 atoms, 8 k-points, further k-points of its own for the field's response): 56 s on 16 vCPUs (AMD EPYC).", "Together these used 18 vCPU-minutes."]}}